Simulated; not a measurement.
{"formula": "BaYbAgS3", "space_group": "C2/m", "property": "magnetic ground state among collinear orders", "method": {"name": "r²SCAN", "program": "dft", "known_error": "On compounds of Ce, Yb and the actinides in our tests, it told rightly whether a magnet has a net moment or is an antiferromagnet in 29 of 41, and gave moments to 30 of 43 that have no magnetic order. Its competing phases and elements may have used any of our builds. Put on one zero, their energies agreed within 0.13 meV per atom in nine of ten, but about one magnetic run in fifty ended in another state."}, "notes": ["The moments are spins alone, and a site's is that within a sphere whose radius is about 0.4 of its atom's shortest bond.", "A label such as S2 counts that element's sites, in the structure's order.", "The values with spin–orbit coupling rest on a further run, with no atom moved and the spins started along c. All the others leave it out.", "r²SCAN binds trivalent Yb too weakly, by about 0.6 eV for each Yb atom beyond its usual error, and divalent YbCl₂ by 0.4, in our tests against measurement. It also puts Yb's filled 4f levels too high, which narrows the gap of a compound of divalent Yb or closes it.", "r²SCAN can give a metal moments that are too large, or that the real one lacks, and can choose the wrong order."], "caution": "Some of these results are doubtful; see the notes after them.", "values": {"magnetic_order": "antiferromagnetic", "kind_of_order_is_decided_in_this_method": false, "net_moment_μB_per_formula_unit": 0.0, "site_moments_μB": {"Yb": [0.64, -0.64], "S2": [0.04, -0.04]}, "with_spin_orbit": {"sizes_of_spin_moments_μB": {"Yb": 0.55}}, "without_it_on_the_same_k_points": {"sizes_of_spin_moments_μB": {"Yb": 0.64}}, "list_of_orders": [{"order": "the ground state's order (spins opposed in half of the Yb–Yb pairs at 4.07 Å, none at 5.52 Å and none at 7.38 Å)", "energy_meV_per_magnetic_atom": -1.4}, {"order": "spins opposed in half of the Yb–Yb pairs at 4.07 Å, none at 5.52 Å and all at 7.38 Å", "energy_meV_per_magnetic_atom": -0.6}, {"order": "parallel spins", "energy_meV_per_magnetic_atom": 0}, {"order": "spins opposed in none of the Yb–Yb pairs at 4.07 Å, none at 5.52 Å and all at 7.38 Å", "energy_meV_per_magnetic_atom": 0.1}, {"order": "spins opposed in half of the Yb–Yb pairs at 4.07 Å, all at 5.52 Å and none at 7.38 Å", "energy_meV_per_magnetic_atom": 0.7}]}, "structure": {"cell": {"a": 17.253, "b": 4.065, "c": 8.585, "beta": 104.03}, "sites": [["Ag", "4i", 0.007, 0, 0.7042], ["Ba", "4i", 0.3618, 0, 0.9319], ["Yb", "4i", 0.3352, 0, 0.4196], ["S", "2a", 0, 0, 0], ["S", "2d", 0, 0.5, 0.5], ["S", "4i", 0.1711, 0, 0.7981], ["S", "4i", 0.1708, 0, 0.3678]], "relaxed_in": "r²SCAN", "starting_structure": "a guess, made by putting other elements into another crystal's structure, and relaxing or resizing it with learned potentials"}, "ground_state": {"method": "r²SCAN", "program": "dft", "energy_above_hull_meV_per_atom": 0}, "notes_on_the_results": {"notes": ["By their coarse meshes of k-points, the list's energies can be several meV off.", "The magnetic order is undecided, since the lowest states are too close to rank with confidence. One of them has a net moment of 0.9 μB per formula unit, and the values are for another. Spins are opposed in half of the Yb–Yb pairs at 4.07 Å and in none at 5.52 Å. The pairs that S bridges at over 140° are Yb–S–Yb at 5.52 Å (180°), all parallel.", "This is the lowest state found from 11 collinear starts. The list's distances and energies, per Yb, are from rougher runs with fewer k-points, on the structure relaxed from parallel spins. With the full k-points, and relaxed only where that promised a gain, this state lies 0.7 meV per Yb below parallel spins. Relaxing this order promised next to no gain, so its structure is the one to which the parallel start relaxed. The list leaves out further states, from +1.2 up.", "With an open 4f shell on Yb, the crystal may really have a gap: in our tests r²SCAN left none in NaYbS₂, to which HSE06 gave 2.2 eV."]}}